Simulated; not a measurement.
{"formula": "Cu2FeAsO6", "space_group": "P1", "property": "altermagnetism and spin splitting", "method": {"name": "r²SCAN+U (U = 3 eV on Cu and 2.5 eV on Fe)", "program": "dft", "known_error": "Its classing of a given order agreed with a second analysis for all 137 antiferromagnets in our tests, so it is as sure as the calculated order and structure."}, "notes": ["These values belong to the calculated collinear order, which may well not be the real one, and another order would have others.", "The remaining notes are on the crystal's structure and ground state.", "In our tests on ten oxides and oxychlorides of divalent Cu, the gap in r²SCAN with a U missed measured ones by 0.4 eV on average, and was from 1.0 too narrow to 0.4 too wide.", "r²SCAN+U can choose the wrong magnetic order, or give one to a crystal that really has none.", "Where Cu is beyond divalent, the gap and the moments can be false: r²SCAN with a U gave both to LaCuO₃, whose films are paramagnetic metals (Wang et al., arXiv:2504.07369, 2025).", "With a U, an order of the d orbitals can distort a crystal far more than it really does."], "caution": "The crystal's structure or ground state is in some doubt; see the notes after the results.", "values": {"is_altermagnet": false, "largest_spin_moment_within_a_sphere_μB": 3.91}, "structure": {"cell": {"a": 4.965, "b": 5.066, "c": 5.272, "alpha": 63.8, "beta": 62.14, "gamma": 60.75}, "sites": [["Cu", "1a", 0, 0, 0], ["Cu", "1a", 0.4887, 0.5007, 0.5212], ["Fe", "1a", 0.2089, 0.2153, 0.3726], ["As", "1a", 0.6966, 0.7047, 0.8996], ["O", "1a", 0.0554, 0.8105, 0.6878], ["O", "1a", 0.3335, 0.587, 0.1927], ["O", "1a", 0.4192, 0.0472, 0.715], ["O", "1a", 0.5971, 0.9346, 0.1558], ["O", "1a", 0.7927, 0.4565, 0.6856], ["O", "1a", 0.9066, 0.3465, 0.1673]], "relaxed_in": "r²SCAN+U (U = 3 eV on Cu and 2.5 eV on Fe)", "starting_structure": "a calculated one from the Alexandria database"}, "ground_state": {"method": "r²SCAN+U", "program": "dft", "energy_above_hull_meV_per_atom": 101, "magnetic_order": "antiferromagnetic"}, "notes_on_the_results": {"notes": ["In the calculated order, spins are opposed in all of the Cu1–Fe pairs at 2.81 Å and in all of the Cu2–Fe pairs at 2.94 Å. An element's sites are numbered as they come in the structure. The real crystal's pattern can be another.", "It isn't an altermagnet, since a translation takes one spin's atoms to the other's, which makes the two spins' bands the same at every k-point. None of the orders that were searched is one.", "The remaining notes are on the crystal's structure and ground state.", "The crystal's relaxation began in space group R3 with 10 atoms in the primitive cell, and didn't keep that symmetry."]}}